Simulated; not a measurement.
{"formula": "C7H8S3", "space_group": "P2_12_12_1", "property": "orbital make-up of the electronic states", "method": {"name": "r²SCAN+rVV10, with Löwdin's projections of the states", "program": "our DFT code", "known_error": "In our tests on 61 crystals, our DFT code and VASP agreed within 0.05 eV on a centre and 1 point on a share nine times in ten, but another choice of orbitals often changes a share by 10 to 60% of itself, and typically moves a centre by 0.1 eV, or by 0.3 for an early metal's d and 0.7 for a metal's p."}, "notes": ["Our DFT code projects the states on free atoms' orbitals, made orthogonal by Löwdin's method, and our own script averages over energy, so counts and shares are approximate.", "A shell's centre is the mean energy of the middle 80% of its filled states, over all its element's atoms, and its marks are the means around their 10% and 90% points. Its count includes its share of the bonds, so a formally empty shell has one too.", "Energies are from the valence-band top, and states are counted down to −12 eV, or −17 for C 2p and S 3p. A shell may have gaps between its marks, so its centre is a mean and needn't be a level. Weight in a distant band can pull a mark far out, and the centre too.", "The shares of the highest filled and the lowest empty state are means over any states that are degenerate with them. Those within 0.3 eV can differ, since a flatter band nearby can outweigh that state.", "The rest of the states lies in shells that aren't named, such as most elements' outer s, or in no orbital, as between the atoms.", "The remaining notes are on the crystal's structure and ground state.", "In a crystal of molecules, the gap in r²SCAN+rVV10 was typically 35 to 45% narrower than by G₀W₀ in our tests."], "values": {"filled_shells": {"C 2p": {"electrons_per_atom": 3.2, "centre_eV": null, "lower_mark_eV": null, "upper_mark_eV": -1.4}, "H 1s": {"electrons_per_atom": 0.7, "centre_eV": -5.8, "lower_mark_eV": -10.0, "upper_mark_eV": -2.8}, "S 3p": {"electrons_per_atom": 4.0, "centre_eV": -3.09, "lower_mark_eV": -8.3, "upper_mark_eV": -0.2}}, "shares_within_0.3_eV_of_the_valence_band_top_percent": {"S 3p": 68, "C 2p": 27, "H 1s": 2, "the rest": 3}, "shares_within_0.3_eV_of_the_conduction_band_bottom_percent": {"C 2p": 67, "S 3p": 21, "H 1s": 2, "the rest": 10}, "shares_of_the_highest_filled_state_percent": {"S 3p": 66, "C 2p": 30, "H 1s": 1, "the rest": 2}, "shares_of_the_lowest_empty_state_percent": {"C 2p": 65, "S 3p": 20, "H 1s": 3, "the rest": 12}}, "structure": {"cell": {"a": 7.995, "b": 8.131, "c": 12.256}, "sites": [["C", "4a", 0.0267, 0.1947, 0.2573], ["C", "4a", 0.0996, 0.4988, 0.8165], ["C", "4a", 0.1462, 0.0886, 0.0736], ["C", "4a", 0.1571, 0.2099, 0.1677], ["C", "4a", 0.1958, 0.5281, 0.4511], ["C", "4a", 0.2113, 0.5998, 0.992], ["C", "4a", 0.2386, 0.4132, 0.8494], ["H", "4a", 0.0199, 0.0702, 0.2906], ["H", "4a", 0.0291, 0.4837, 0.7419], ["H", "4a", 0.0607, 0.2765, 0.3246], ["H", "4a", 0.1455, 0.9613, 0.1022], ["H", "4a", 0.156, 0.3353, 0.1355], ["H", "4a", 0.2202, 0.8079, 0.706], ["H", "4a", 0.232, 0.6661, 0.0673], ["H", "4a", 0.2437, 0.8966, 0.5215], ["S", "4a", 0.0264, 0.6148, 0.5214], ["S", "4a", 0.0457, 0.6466, 0.9093], ["S", "4a", 0.1854, 0.7585, 0.2789]], "relaxed_in": "r²SCAN+rVV10", "starting_structure": "a measured one from the Crystallography Open Database"}, "ground_state": {"method": "r²SCAN+rVV10", "program": "our DFT code", "energy_above_hull_meV_per_atom": 146, "magnetic_order": "none"}, "notes_on_the_results": {"notes": ["Part of C 2p lies far down, among the s bands, which pull its lower mark down to −11.6 eV, and can pull its centre too, which comes out at −5.55 eV, so neither is given as a value."]}, "run_times": {"this_property": ["Our DFT code, r²SCAN+rVV10 single point with density of states (72 atoms, 36 k-points, 245-point k-mesh for the density of states): 5.7 min on 16 vCPUs (Intel Xeon)."]}}